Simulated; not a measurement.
{"formula": "La2Au6Sn", "space_group": "P-3m1", "property": "Bader charges", "method": {"name": "r²SCAN, with Bader's analysis of the density", "program": "our DFT code", "known_error": "In our tests on over 100 crystals, our DFT code's and VASP's mean charges of an element differed by 0.01 e in the median, and by about 0.3 e at most, in perchlorates, where our DFT code's match a calculation with all the electrons."}, "notes": ["A Bader charge is not an oxidation state: in a salt it's usually smaller, and in an alloy it also counts how the atoms share the space.", "Our own script averages the atoms' charges, and gives any maximum of the density on a bond between two like atoms of a non-metal or metalloid to those atoms.", "Electrons between the atoms, as in an electride, count as an atom's unless the density has a maximum there.", "The values leave out spin–orbit coupling."], "structure": {"cell": {"a": 6.473, "c": 5.62}, "sites": [["La", "2d", "1/3", "2/3", 0.1686], ["Au", "6i", 0.187, 0.813, 0.6737], ["Sn", "1a", 0, 0, 0]], "relaxed_in": "r²SCAN", "starting_structure": "a calculated one from the Alexandria database"}, "values": {"mean_charges_e": {"La": 1.72, "Au": -0.66, "Sn": 0.55}, "mean_basin_volumes_Å3": {"La": 21.4, "Au": 23.5, "Sn": 20.1}}, "ground_state": {"method": "r²SCAN", "program": "our DFT code", "energy_above_hull_meV_per_atom": 33, "magnetic_order": "none"}, "run_times": {"this_property": ["Our DFT code, r²SCAN single point with Bader charges (9 atoms, 576 k-points): 32 s on 4 vCPUs (AMD EPYC)."]}}